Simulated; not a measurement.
{"formula": "Be3Al2Si6O18", "space_group": "P6/mcc", "property": "the electronic and static permittivities, Born charges and optical vibrations at Γ", "method": {"name": "the dielectric response, starting from the crystal as relaxed in r²SCAN+D3", "program": "our DFT code", "run_in": "r²SCAN+D3", "as_run": ["Our DFT code calculated the response to a field and the vibrations at Γ by perturbation theory in r²SCAN+D3, for the relaxed crystal."], "by_quantity": ["birefringence: r²SCAN+D3, of the electrons alone, at long wavelengths; in size", "refractive index: r²SCAN+D3, of the electrons alone, at long wavelengths"], "in_general": "Perturbation theory gives the electronic permittivity and, except in most magnets, the Born charges. Where it can't take the ground state's functional, another stands in. Harmonic vibrations give the ions' part. Against measurements, r²SCAN's electronic permittivity was typically 5% off (HSE06's 2%), at worst 31% high or 66% low, and the top frequency 3%. Across 120 crystals, r²SCAN's static permittivity was typically 4% off below 20, and 21% above. Our DFT code gives the electrons' response and force constants. A repeat uses VASP. Our own scripts take slopes where runs give only forces or Berry phases, impose symmetry and sum rules, find the modes, and apply Gonze and Lee's formulas."}, "notes": ["Our DFT code calculated the response to a field and the vibrations at Γ by perturbation theory in r²SCAN+D3, for the relaxed crystal."], "structure": {"cell": {"a": 9.2, "c": 9.193}, "sites": [["Be", "6f", 0.5, 0, 0.25], ["Al", "4c", "1/3", "2/3", 0.25], ["Si", "12l", 0.1158, 0.3881, 0], ["O", "12l", 0.0738, 0.7633, 0], ["O", "24m", 0.1453, 0.4991, 0.1455]], "relaxed_in": "r²SCAN+D3", "starting_structure": "a measured one from the Crystallography Open Database"}, "values": {"electronic_permittivity": 2.42, "static_permittivity": 5.2, "refractive_index": 1.555, "birefringence": 0.002, "lowest_optical_vibration_at_Γ_in_cm⁻¹": 128, "highest_vibration_at_Γ_without_the_longitudinal_shift_in_cm⁻¹": 1266, "highest_vibration_at_Γ_with_the_longitudinal_shift_in_cm⁻¹": 1305}, "notes_on_the_results": {"notes": ["Electronic permittivity ε∞, with the ions held: 2.42 in the plane of a and b and 2.42 along c, with a mean of 2.42. Well below the gap and above the vibrations, the mean gives a refractive index of 1.555, and the birefringence is 0.002, with the lower index for a field along c.", "Born charges in e, as means over directions: Be +1.89 (principal values +1.29, +2.14 and +2.22), Al +3.02, Si +3.36 (principal values +3.03, +3.11 and +3.95), O1 −1.78 (principal values −3.22, −1.06 and −1.05), O2 −1.77 (principal values −2.38, −1.81 and −1.10).", "Static permittivity, with the ions free and the cell held: 5.16 in the plane of a and b and 5.39 along c, with a mean of 5.23. Of the 2.81 that the ions add to the mean, 0.60 comes from the vibration at 487 cm⁻¹ (kinetic energy 65% O, 18% Si and 15% Al), 0.34 from that at 516 cm⁻¹ (66% O, 21% Al and 11% Si) and 0.27 from that at 423 cm⁻¹ (68% O, 18% Be and 11% Si). The lowest vibration that adds 0.1 or more is at 365 cm⁻¹ (70% Al and 23% O), and adds 0.24. The polar vibrations' mean frequency, weighted by what each adds and taken over inverse squares, is 503 cm⁻¹. That leaves out those under 258 cm⁻¹, which together add only 0.06.", "Optical vibrations at Γ, without the longitudinal shift, run from 128 to 1266 cm⁻¹, and number 171. The lowest one's kinetic energy is 81% O and 10% Al, and the highest one's 80% O and 16% Si. With the field that a long polar wave brings, the highest frequency in any direction is 1305 cm⁻¹, and that vibration's kinetic energy is 71% O and 27% Si."]}, "run_times": {"this_calculation": ["Our DFT code, r²SCAN+D3 DFPT Γ-point phonons, permittivity and Born charges with their ground state (58 atoms, 3×3×3 k-mesh): 9.8 min on 16 vCPUs (AMD EPYC)."]}}